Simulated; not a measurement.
{"formula": "WCoP", "space_group": "Pnma", "property": "dilute substitutional solute", "of": {"solute": "Al"}, "method": {"name": "r²SCAN supercell, relaxed in a fixed cell and corrected for its strain", "program": "dft", "known_error": "In pure non-magnetic metals, plain r²SCAN missed 22 measured heats of solution by 0.13 eV on average and up to 0.5, 32 changes of volume by 0.6 Å³ and up to 3.8, with transition metals' the worst, and 18 bindings with a vacancy by 0.07 eV and up to 0.2, and all three heats at saturation were 0.3 to 0.7 eV too high; no compound was checked."}, "notes": ["One atom of Al took the place of one of W or P or Co in a supercell of 72 atoms that repeats every 9.6 Å, and the atoms were relaxed in the fixed cell. Each of three unlike sites was calculated.", "The values leave out spin–orbit coupling.", "The remaining notes are on the crystal's structure and ground state.", "r²SCAN puts the magnetic metals Cr, Fe and Co too low in energy beside many of their compounds, so one that has been made can seem unstable, most of all where that element is among its competing phases."], "values": {"replaces": "W", "heat_of_solution_from_its_element_eV": 0.15, "chemical_potential_of_the_replaced_atom_for_that_heat_from_its_element_eV": 0.0, "heat_of_solution_at_saturation_eV": 0.98, "change_of_volume_Å3_per_solute_atom": -0.7}, "structure": {"cell": {"a": 5.751, "b": 3.732, "c": 6.679}, "sites": [["W", "4c", 0.0333, 0.25, 0.1682], ["Co", "4c", 0.1396, 0.25, 0.569], ["P", "4c", 0.2681, 0.25, 0.8786]], "relaxed_in": "r²SCAN", "starting_structure": "a calculated one from the Materials Project"}, "ground_state": {"method": "r²SCAN", "program": "dft", "energy_above_hull_meV_per_atom": 7, "magnetic_order": "none"}, "notes_on_the_results": {"notes": ["Its heat of solution on W is 0.15 eV, counted from fcc Al (space group Fm-3m). That is for the growth of the host that favours the solute most, with a chemical potential, counted from the element at 0 K, of 0.00 eV for W, in equilibrium with elemental W. The heat would be 0.39 eV on P and 1.73 eV on Co, in the growth that favours each. At saturation the heat on W is 0.98 eV, with chemical potentials, counted from the elements at 0 K, of −0.83 eV for Al and 0.00 eV for W, in equilibrium with elemental W, solid Co₂P (structure by analogy), solid WCoP₂ from OQMD and solid CoAl from the Materials Project. That heat depends on how stable solid Co₂P and solid WCoP₂ really are, for which only a predicted structure was used. The higher the heat at saturation, the less dissolves.", "With the Al on W, relaxing moves the nearest atoms: 5 P by 0.02 Å outwards on average; 6 Co by 0.05 Å inwards on average. The Al ends 0.09 Å off the site, and as nearest neighbours has 5 P at 2.47 to 2.59 Å and 6 Co at 2.62 to 2.77 Å. By the cell's stress and the host's bulk modulus, each atom of Al would shrink the crystal by 0.7 Å³, or 6% of a mean atom's volume. This state has no moments, and no run started with one on the solute.", "On P the Al would change the volume by +3.0 Å³, and has 4 Co at 2.26 to 2.35 Å and 5 W at 2.49 to 2.62 Å. On Co it would change the volume by +4.6 Å³, and has 4 P at 2.34 to 2.40 Å, 2 Co at 2.60 Å and 6 W at 2.68 to 2.79 Å.", "No site between the atoms was calculated. Each cell was relaxed again after the Al had been pushed 0.3 Å off its place, so that no symmetry could hold it. That gained no more than 0.02 eV. A lower form may still have been missed. Zero-point motion and the entropy of vibrations are left out."]}, "run_times": {"this_property": ["Choice of a supercell: 2 s on 16 vCPUs (AMD EPYC).", "r²SCAN single point, 9 runs: from 49 s (12 atoms, 1,080 k-points) to 5.6 min (72 atoms, 180 k-points) on 16 vCPUs (AMD EPYC), summing to 29 min.", "r²SCAN relaxation in a fixed cell, 9 runs (72 atoms, 18 k-points): from 58 s (4 steps) to 1.9 min (6 steps) on 16 vCPUs (AMD EPYC), summing to 12 min.", "Together these used 11 vCPU-hours.", "Its runs, timed or not, include those on the perfect crystal, but not any shared ones behind its elements' energies and its competing phases."]}}